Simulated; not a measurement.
{"formula": "Ba2Cu2O5", "space_group": "Pna2_1", "property": "phonon spectrum", "method": {"name": "harmonic phonons by finite displacements in r²SCAN", "program": "The DFT code for the forces and phonopy 4.13 for the dynamical matrices, with our own scripts for the force constants, their interpolation and the sums", "known_error": "In our tests of r²SCAN on insulators without moments, the highest optical frequency at Γ, without any longitudinal shift, was typically 1.3% from the measured one (91 crystals) and the entropy at 298 K 1.2% (62), with nine in ten within about 6 and 4%, but one soft polar mode was 30% too low. Those tests had phonopy's usual interpolation, and not this one, which hasn't been tested against measurement. It's least sure for the softest sound waves, which it can make too stiff or too soft, and so for the displacements, above all in layers, chains or molecules."}, "notes": ["The force constants are from frozen waves at 8 distinct wavevectors, on a superlattice that is at least 8 Å across.", "The LO–TO splitting is from Born charges and ε∞ found by perturbation theory with r²SCAN.", "The optical frequencies at Γ are without the shift of the longitudinal modes.", "On a superlattice under 10 Å across the displacements may be off by 5% or more, since it has few of the long waves on which they rest.", "The sums over the modes are given whether or not the crystal survives to each temperature, and leave out anharmonicity and thermal expansion.", "An instability between the calculated wavevectors could be missed, as could a weak one to a uniform strain.", "The Debye temperature is that of a Debye spectrum with the same mean frequency, and can lie far from the usual one, which rests on the sound waves.", "Wavevectors q are in the reciprocal axes of the conventional cell.", "The remaining notes are on the crystal's structure and ground state.", "In our tests on oxides and fluorides of Cu or Ag that is beyond divalent, the gap in r²SCAN was typically 45 to 65% narrower than HSE06's, which may itself be too wide."], "caution": "The crystal's structure or ground state is in some doubt; see the notes after the results.", "structure": {"cell": {"a": 10.596, "b": 4.125, "c": 13.91}, "sites": [["Ba", "4a", 0.0434, 0.1818, 0], ["Ba", "4a", 0.2088, 0.171, 0.3227], ["Cu", "4a", 0.0126, 0.3406, 0.708], ["Cu", "4a", 0.2346, 0.1569, 0.6188], ["O", "4a", 0.044, 0.6642, 0.331], ["O", "4a", 0.0819, 0.3274, 0.5865], ["O", "4a", 0.1255, 0.4425, 0.1624], ["O", "4a", 0.164, 0.1617, 0.7405], ["O", "4a", 0.2085, 0.672, 0.9964]], "relaxed_in": "r²SCAN", "starting_structure": "a calculated one from the Materials Project"}, "values": {"has_imaginary_modes": false, "highest_frequency_cm-1": 684, "optical_frequencies_at_gamma_cm-1": [32, 46, 48, 49, 53, 58, 61, 63, 63, 66, 68, 70, 72, 88, 93, 95, 96, 108, 108, 115, 115, 120, 122, 126, 127, 127, 129, 139, 141, 145, 147, 150, 154, 154, 155, 171, 172, 175, 177, 179, 181, 192, 193, 198, 199, 215, 215, 240, 251, 255, 258, 258, 259, 274, 275, 276, 279, 284, 285, 301, 302, 309, 310, 323, 323, 338, 338, 349, 360, 419, 419, 422, 433, 447, 447, 457, 465, 515, 515, 518, 525, 539, 539, 540, 542, 597, 604, 605, 605, 607, 610, 611, 612, 619, 622, 624, 624, 638, 644, 646, 650, 651, 669, 673, 674], "highest_longitudinal_frequency_at_gamma_cm-1": 684, "frequencies_at_zone_boundary_cm-1": {"q = (0, 0, 1/2)": [20, 20, 30, 30, 49, 49, 52, 52, 58, 58, 63, 63, 68, 68, 73, 73, 81, 81, 90, 90, 111, 111, 118, 118, 120, 120, 126, 126, 127, 127, 142, 142, 145, 145, 154, 154, 166, 166, 171, 171, 177, 177, 182, 182, 192, 192, 200, 200, 214, 214, 245, 245, 255, 255, 258, 258, 277, 277, 281, 281, 285, 285, 301, 301, 310, 310, 323, 323, 337, 337, 354, 354, 419, 419, 427, 427, 447, 447, 461, 461, 515, 515, 524, 524, 539, 539, 540, 540, 605, 605, 606, 606, 614, 614, 615, 615, 619, 619, 628, 628, 641, 641, 652, 652, 670, 670, 673, 673], "q = (1/2, 0, 0)": [25, 25, 35, 35, 40, 40, 45, 45, 57, 57, 67, 67, 69, 69, 72, 72, 74, 74, 96, 96, 112, 112, 118, 118, 127, 127, 128, 128, 134, 134, 137, 137, 146, 146, 151, 151, 161, 161, 165, 165, 184, 184, 188, 188, 195, 195, 200, 200, 223, 223, 225, 225, 255, 255, 258, 258, 271, 271, 276, 276, 297, 297, 300, 300, 304, 304, 311, 311, 349, 349, 358, 358, 420, 420, 426, 426, 454, 454, 458, 458, 515, 515, 520, 520, 538, 538, 540, 540, 598, 598, 604, 604, 608, 608, 615, 615, 624, 624, 627, 627, 642, 642, 660, 660, 669, 669, 675, 675], "q = (1/2, 0, 1/2)": [26, 26, 26, 26, 43, 43, 43, 43, 61, 61, 61, 61, 72, 72, 72, 72, 92, 92, 92, 92, 107, 107, 107, 107, 127, 127, 127, 127, 139, 139, 139, 139, 146, 146, 146, 146, 164, 164, 164, 164, 186, 186, 186, 186, 197, 197, 197, 197, 224, 224, 224, 224, 256, 256, 256, 256, 274, 274, 274, 274, 298, 298, 298, 298, 308, 308, 308, 308, 354, 354, 354, 354, 423, 423, 423, 423, 456, 456, 456, 456, 518, 518, 518, 518, 538, 538, 538, 538, 602, 602, 602, 602, 611, 611, 611, 611, 626, 626, 626, 626, 650, 650, 650, 650, 674, 674, 674, 674], "q = (0, 1/2, 0)": [47, 47, 56, 56, 60, 60, 69, 69, 73, 73, 74, 74, 79, 79, 89, 89, 95, 95, 106, 106, 110, 110, 122, 122, 123, 123, 131, 131, 133, 133, 146, 146, 150, 150, 157, 157, 167, 167, 174, 174, 178, 178, 186, 186, 207, 207, 228, 228, 233, 233, 242, 242, 259, 259, 269, 269, 273, 273, 284, 284, 296, 296, 322, 322, 325, 325, 328, 328, 332, 332, 353, 353, 419, 419, 430, 430, 458, 458, 472, 472, 516, 516, 524, 524, 532, 532, 541, 541, 598, 598, 604, 604, 606, 606, 610, 610, 614, 614, 617, 617, 629, 629, 642, 642, 644, 644, 659, 659], "q = (0, 1/2, 1/2)": [47, 47, 56, 56, 59, 59, 63, 63, 69, 69, 77, 77, 82, 82, 90, 90, 95, 95, 107, 107, 110, 110, 122, 122, 126, 126, 131, 131, 136, 136, 141, 141, 151, 151, 156, 156, 167, 167, 173, 173, 177, 177, 188, 188, 207, 207, 229, 229, 230, 230, 241, 241, 260, 260, 268, 268, 276, 276, 284, 284, 294, 294, 322, 322, 325, 325, 329, 329, 332, 332, 352, 352, 420, 420, 430, 430, 459, 459, 471, 471, 515, 515, 523, 523, 532, 532, 541, 541, 599, 599, 604, 604, 605, 605, 609, 609, 614, 614, 618, 618, 629, 629, 642, 642, 644, 644, 659, 659], "q = (1/2, 1/2, 0)": [48, 48, 55, 55, 62, 62, 65, 65, 74, 74, 78, 78, 82, 82, 88, 88, 96, 96, 99, 99, 107, 107, 112, 112, 130, 130, 134, 134, 144, 144, 145, 145, 147, 147, 157, 157, 167, 167, 169, 169, 187, 187, 190, 190, 207, 207, 213, 213, 242, 242, 245, 245, 259, 259, 261, 261, 276, 276, 279, 279, 297, 297, 300, 300, 324, 324, 331, 331, 350, 350, 354, 354, 421, 421, 428, 428, 462, 462, 468, 468, 518, 518, 518, 518, 535, 535, 537, 537, 600, 600, 602, 602, 605, 605, 606, 606, 614, 614, 616, 616, 637, 637, 638, 638, 653, 653, 654, 654], "q = (1/2, 1/2, 1/2)": [49, 49, 51, 51, 63, 63, 65, 65, 73, 73, 77, 77, 83, 83, 91, 91, 95, 95, 97, 97, 111, 111, 112, 112, 131, 131, 134, 134, 144, 144, 145, 145, 151, 151, 153, 153, 167, 167, 170, 170, 187, 187, 188, 188, 205, 205, 216, 216, 242, 242, 246, 246, 258, 258, 263, 263, 275, 275, 280, 280, 296, 296, 301, 301, 326, 326, 330, 330, 350, 350, 353, 353, 422, 422, 429, 429, 463, 463, 466, 466, 518, 518, 518, 518, 534, 534, 538, 538, 600, 600, 602, 602, 606, 606, 607, 607, 613, 613, 617, 617, 637, 637, 638, 638, 653, 653, 653, 653]}, "dispersion_cm-1": {"(ζ, 0, 0)": {"ζ = 0": [0, 0, 0, 32, 46, 48, 49, 53, 58, 61, 63, 63, 66, 68, 70, 72, 88, "…", 651, 656, 673, 674, 684], "ζ = 1/4*": [13, 20, 21, 33, 40, 47, 53, 53, 54, 58, 60, 62, 65, 71, 73, 77, "…", 656, 660, 672, 673, 681], "ζ = 1/2": [25, 25, 35, 35, 40, 40, 45, 45, 57, 57, 67, 67, 69, 69, 72, 72, 75, 75, 96, 96, 112, 112, 118, 118, 127, 127, 128, 128, 134, 134, "…", 627, 627, 642, 642, 660, 660, 669, 669, 675, 675]}, "(0, ζ, 0)": {"ζ = 0": [0, 0, 0, 32, 46, 48, 49, 53, 58, 61, 63, 63, 66, 68, 70, 72, 88, "…", 651, 655, 669, 673, 674], "ζ = 1/4*": [35, 36, 53, 53, 55, 58, 61, 65, 67, 69, 70, 78, 83, 85, 93, "…", 648, 649, 654, 664, 665], "ζ = 1/2": [47, 47, 56, 56, 60, 60, 69, 69, 73, 73, 74, 74, 79, 79, 89, 89, 95, 95, 106, 106, 110, 110, 122, 122, 123, 123, 131, 131, 133, 133, "…", 617, 617, 629, 629, 642, 642, 644, 644, 659, 659]}, "(0, 0, ζ)": {"ζ = 0": [0, 0, 0, 32, 46, 48, 50, 53, 58, 61, 63, 63, 66, 68, 70, 72, 88, "…", 651, 669, 672, 673, 674], "ζ = 1/4*": [10, 15, 28, 29, 43, 47, 48, 55, 58, 62, 62, 63, 65, 70, 73, "…", 651, 669, 671, 673, 673], "ζ = 1/2": [20, 20, 30, 30, 49, 49, 52, 52, 58, 58, 63, 63, 68, 68, 73, 73, 81, 81, 90, 90, 111, 111, 118, 118, 120, 120, 126, 126, 127, 127, "…", 628, 628, 641, 641, 652, 652, 670, 670, 673, 673]}}, "density_of_states": {"bin_width_cm-1": 40, "percent_of_modes": [1, 11, 10, 11, 8, 5, 8, 6, 6, 0, 4, 4, 3, 5, 1, 12, 6, 0]}, "mean_frequency_cm-1": 305, "mean_frequency_by_element_cm-1": {"Ba": 99, "Cu": 277, "O": 400}, "debye_temperature_of_the_mean_frequency_K": 586, "widest_gap_cm-1": 58, "branch_groups": [{"branches": 72, "range_cm-1": [0, 360], "kinetic_energy_percent": {"O": 41, "Ba": 33, "Cu": 26}}, {"branches": 4, "range_cm-1": [418, 434], "kinetic_energy_percent": {"O": 93}}, {"branches": 4, "range_cm-1": [447, 472], "kinetic_energy_percent": {"O": 82, "Cu": 18}}, {"branches": 8, "range_cm-1": [514, 542], "kinetic_energy_percent": {"O": 97}}, {"branches": 20, "range_cm-1": [597, 684], "kinetic_energy_percent": {"O": 80, "Cu": 20}}], "zero_point_energy_meV_per_atom": 56.8, "vibrational_free_energy_meV_per_atom": {"50 K": 56, "100 K": 53, "200 K": 40, "298 K": 18, "600 K": -86, "1000 K": -281}, "vibrational_entropy_J_per_K_mol_atoms": {"50 K": 2.9, "100 K": 8.2, "200 K": 17.6, "298 K": 25.0, "600 K": 40.4, "1000 K": 52.7}, "isochoric_heat_capacity_J_per_K_mol_atoms": {"50 K": 5.1, "100 K": 10.4, "200 K": 16.8, "298 K": 20.1, "600 K": 23.5, "1000 K": 24.4}, "isochoric_specific_heat_at_298_K_J_per_g_K": 0.376, "mean_on_site_force_constant_N_per_m": {"Ba": 97, "Cu": 417, "O": 182}, "rms_displacement_along_one_axis_at_298_K_Å": {"Ba": 0.105, "Cu": 0.091, "O": 0.112}, "rms_displacement_along_one_axis_at_0_K_Å": {"Ba": 0.039, "Cu": 0.04, "O": 0.062}, "rms_displacement_by_axis_at_298_K_Å": {"Ba": {"a": 0.12, "b": 0.098, "c": 0.095}, "Cu": {"a": 0.087, "b": 0.101, "c": 0.084}, "O": {"a": 0.11, "b": 0.129, "c": 0.094}}}, "ground_state": {"method": "r²SCAN", "program": "dft", "energy_above_hull_meV_per_atom": 28, "magnetic_order": "none"}, "notes_on_the_results": {"notes": ["For the interpolation, each force constant, apart from the dipoles' part, which is summed by Ewald's method, is shared among its pair's periodic images, with weights that fall as the seventh power of their distance, and the shares are then adjusted to meet Born and Huang's conditions of rotational invariance and zero stress. That leaves the modes at the superlattice's own wavevectors as they were calculated.", "The zone's boundary is listed only where a wave doubles the cell. The softest mode there has 56% of its kinetic energy on Ba, 27% on Cu and 17% on O, and moves the atoms mostly along b.", "The dispersion's lines are in the reciprocal axes of the conventional cell, and run from Γ up to the wave that doubles the primitive cell. A point with * is interpolated, which is least sure for the lowest branches, and can make a real mode imaginary, or an imaginary one real. At ζ = 0 the longitudinal modes have their shift for that direction. On a superlattice under 10 Å across, a low mode with * can be off by half or more, as one was in our test of HfVGe. Only the lowest and the highest modes are listed, and … stands for the rest.", "The remaining notes are on the crystal's structure and ground state.", "Learned potentials relaxed some other structures of this formula and put them higher, and DFT didn't calculate them, so one may still be lower."]}, "run_times": {"this_property": ["r²SCAN single point, 247 runs: from 20 s (36 atoms, 48 k-points) to 4.4 min (72 atoms, 24 k-points) on 16 vCPUs, summing to 5.9 h.", "r²SCAN DFPT permittivity and Born charges with their ground state (36 atoms, 48 k-points, further k-points of its own for the field's response): 42 s on 16 vCPUs (AMD EPYC).", "phonopy, phonon spectrum and thermal properties from given force constants (36 atoms): 14 s on 4 vCPUs (Intel Xeon).", "phonopy, phonon spectrum and thermal properties from given force constants (36 atoms): 1.9 min on 1 vCPU (Intel Xeon).", "phonopy, phonon density of states from given force constants (36 atoms): 19 s on 1 vCPU (Intel Xeon).", "phonopy, phonon dispersion from given force constants (36 atoms): 4 s on 1 vCPU (Intel Xeon).", "Together these used 95 vCPU-hours."]}}